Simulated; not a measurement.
{"material": "amorphous Si₅₀K₂₅P₂₅ oxide", "nominal_atomic_percent": {"K": 9.09, "O": 63.64, "P": 9.09, "Si": 18.18}, "how_its_cells_were_made": "The learned potential PET-MAD-S 1.6 cooled 6 melts of about 99 atoms (starting temperature 3500 to 4400 K) at 77 to 97 K/ps, with its pressure corrected to DFT's, to 45% of their starting temperature, and then to 300 K in a few ps. VASP, in r²SCAN+rVV10 without spin, then relaxed each glass's atoms and volume at 0 K. Springs kept the hot anions from pairing. So fast a quench leaves more disorder than a real glass has, and the composition may really crystallise or unmix.", "cell": "Number 3 of 6. One cell's values scatter about the glass's.", "atoms_in_the_cell": {"K": 9, "O": 63, "P": 9, "Si": 18}, "structure": {"method": "A learned potential's quench, last relaxed in r²SCAN+rVV10 by our DFT code.", "cubic_cell_side_angstrom": 11.583, "positions_angstrom": {"K": [[8.76, 9.89, 5.57], [3.53, 10.69, 7.37], [0.01, 9.03, 8.3], [10.16, 3.06, 4.13], [0.15, 11.55, 2.43], [7.57, 11.31, 2.61], [3.93, 8.09, 0.85], [3.75, 5.45, 8.64], [3.22, 6.88, 5.17]], "O": [[7.75, 6.6, 2.37], [1.18, 6.88, 1.31], [0.68, 2.7, 2.14], [6.85, 2.82, 5.39], [11.23, 4.97, 2.3], [2.96, 2.48, 4.36], [10.03, 0.04, 7.43], [8.7, 2.18, 11.09], [0.35, 7.04, 3.82], [1.01, 2.35, 9.14], [0.2, 6.56, 10.54], [9.63, 0.21, 0.91], [3.11, 1.22, 2.1], [10.43, 3.34, 0.58], [5.35, 1.84, 3.41], [5.6, 10.89, 9.8], [0.34, 4.26, 7.84], [6.75, 6.86, 8.84], [4.82, 0.85, 0.22], [7.55, 9.07, 9.96], [4.59, 1.81, 6.48], [5.86, 5.12, 1.18], [4.35, 6.15, 2.92], [5.15, 6.88, 6.9], [6.07, 4.34, 3.5], [6.16, 10.58, 4.86], [0.46, 9.73, 0.04], [8.47, 4.81, 0.65], [5.07, 9.85, 2.65], [1.03, 0.08, 10.11], [4.02, 3.73, 2.2], [9.4, 6.77, 4.22], [10.87, 8.37, 5.92], [5.78, 9.03, 8.0], [1.08, 4.47, 0.32], [3.82, 9.52, 4.88], [11.11, 5.64, 5.85], [2.89, 6.22, 10.93], [10.13, 7.3, 1.91], [7.63, 10.97, 8.12], [0.96, 0.86, 7.05], [2.35, 1.83, 11.22], [8.31, 1.94, 8.31], [10.88, 2.44, 6.66], [7.78, 4.04, 9.96], [2.31, 9.52, 9.81], [7.34, 0.22, 11.48], [7.03, 6.97, 11.45], [3.2, 1.0, 9.03], [6.15, 1.92, 9.82], [8.54, 8.9, 3.08], [7.57, 7.85, 6.65], [6.27, 3.56, 7.86], [10.75, 0.35, 4.88], [10.16, 4.55, 10.06], [1.55, 6.4, 7.19], [9.35, 0.11, 9.97], [4.46, 4.1, 5.93], [2.15, 3.11, 6.77], [9.23, 7.07, 10.03], [7.95, 2.36, 2.99], [10.78, 6.38, 8.17], [2.65, 10.9, 0.32]], "P": [[8.92, 7.49, 2.91], [1.58, 10.29, 10.85], [8.85, 0.68, 11.35], [0.1, 3.78, 1.32], [6.34, 7.59, 7.44], [0.26, 5.66, 7.25], [5.03, 4.91, 2.5], [1.96, 1.31, 9.76], [5.02, 9.97, 4.13]], "Si": [[10.48, 6.08, 9.75], [3.25, 0.81, 0.55], [5.94, 0.61, 10.69], [3.85, 2.31, 3.02], [1.45, 6.05, 11.48], [7.32, 5.85, 0.98], [5.68, 3.08, 6.45], [6.68, 2.78, 3.75], [9.11, 3.82, 11.09], [0.75, 2.6, 7.47], [11.06, 0.81, 6.34], [7.19, 2.9, 9.03], [10.84, 7.09, 5.06], [7.68, 7.45, 10.04], [6.66, 9.98, 8.96], [8.85, 0.42, 8.42], [11.57, 6.58, 2.32], [3.41, 2.81, 5.88]]}}, "density": {"method": "The volume that VASP's r²SCAN+rVV10 gave after the learned potential's quench.", "known_error": "It was 4% from the measured density (root mean square) in 45 oxide glasses and dense films.", "g_per_cm3": 2.29}, "thermal_conductivity": {"method": "Calculated by the harmonic theory of Allen and Feldman, in r²SCAN+rVV10 without spin, by our plane-wave PAW DFT code. That relaxed the cell's atoms again at its volume, to 0.003 eV/Å, and found its force constants by perturbation theory, at 500 eV and Γ. They were interpolated to 4×4×4 wavevectors, with the long-ranged forces of the Born charges. A mode's diffusivity sums its couplings to the others by the heat flux, and we gave that sum's delta function a Gaussian's standard deviation of 1.4 meV, which is four spacings of the lower half of the modes. The modes have Bose–Einstein statistics, and the structure is frozen at every temperature. Anharmonicity, the long free paths of sound waves, any electrons' heat and a film's interfaces are left out.", "known_error": "It usually reads low, and it failed its check on films. For about 55 bulk oxide glasses at room temperature, it gave a median 0.8 of the measured value, and 0.65 to 1.1 for eight in ten. About a quarter of those were measured as diffusivities, which we multiplied by our own heat capacities. For 19 oxide and nitride films the median was 0.8 too, but that range was 0.5 to 1.6, and it predicted the changes between one laboratory's films no better than assuming none. In–Zn and In–Ga–Zn oxides read 0.45 to 0.75, and no oxide of Hf or Zr could be checked. Other temperatures are nearly unchecked, and the cold values can be much lower still, as Si₃N₄'s was at 100 K.", "at_300_k_w_per_m_k": 0.496, "along_x_y_and_z_at_300_k_w_per_m_k": [0.443, 0.411, 0.634], "by_temperature_w_per_m_k": {"100 K": 0.298, "150 K": 0.373, "200 K": 0.426, "250 K": 0.465, "300 K": 0.496, "400 K": 0.541, "500 K": 0.57, "600 K": 0.59}}, "dielectric_response": {"method": "Perturbation theory in r²SCAN+rVV10 by our DFT code, on a shifted 2×2×2 mesh, with the ions' part from the harmonic modes at Γ. One soft mode can dominate that part in a cell.", "known_error": "These weren't themselves checked against measurements. In 356 oxide cells both constants were a median 2% above those of a method in VASP, whose static constant erred by about 25% against measured oxides. That one was 1.6 to 1.8 times too high for five of nine films with much La or Zr, and only 0.4 to 0.6 of the four highest measured constants, those of Nb₂O₅, SrTa₂O₆, LaLuO₃ and a bismuth borate.", "electronic_dielectric_constant": 2.16, "static_dielectric_constant": 5.49, "mean_born_charges_e": {"K": 1.2, "O": -1.5, "P": 3.11, "Si": 3.09}}, "run_times": ["r²SCAN+rVV10 relaxation, perturbation theory with a field and Allen–Feldman sums in our DFT code (99 atoms): 481 s on 16 vCPUs (AMD EPYC)."]}